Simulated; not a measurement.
{"formula": "Pd3PtAu", "space_group": "P2_1/c", "property": "plasma frequency and Fermi velocity", "method": {"name": "r²SCAN", "program": "The DFT code and BoltzTraP2 26.3.1", "known_error": "In our tests on 28 metals, its plasma frequencies missed the measured ones by 13% in the median and were mostly too high, most of all in the magnets Fe and FeSn, at 1.7 and 2.6 times the measured."}, "notes": ["The sums over the Fermi surface are at 300 K, without spin–orbit coupling. The plasma frequency is Drude's, unscreened. All electrons are taken to have one mean free path λ, which isn't calculated. Correlations that make electrons heavier are left out.", "These are the figures of the magnetic order that is given, and can change much with that order."], "caution": "Some of these results are doubtful; see the notes after them.", "structure": {"cell": {"a": 6.835, "b": 5.599, "c": 9.282, "beta": 119.22}, "sites": [["Pd", "4e", 0.0029, 0.1258, 0.2487], ["Pd", "4e", 0.1942, 0.6239, 0.0487], ["Pd", "4e", 0.3992, 0.1251, 0.851], ["Pt", "4e", 0.1934, 0.1233, 0.0456], ["Au", "4e", 0.4029, 0.6275, 0.8486]], "relaxed_in": "r²SCAN", "starting_structure": "a calculated one from the Alexandria database"}, "values": {"plasma_frequency_eV": 4.15, "rms_fermi_velocity_1e5_m_per_s": 3.03, "resistivity_times_mean_free_path_1e-16_ohm_m2": 11.8, "lowest_plasma_frequency_eV": 3.91, "highest_plasma_frequency_eV": 4.43, "resistivity_times_mean_free_path_along_best_axis_1e-16_ohm_m2": 10.2, "resistivity_times_mean_free_path_along_worst_axis_1e-16_ohm_m2": 13.2, "spin_polarisation_of_current_percent": 39}, "ground_state": {"method": "r²SCAN", "program": "dft", "energy_above_hull_meV_per_atom": 27, "magnetic_order": "ferromagnetic"}, "notes_on_the_results": {"notes": ["The plasma frequency is 4.43 eV along b, 4.10 at 4° from the normal to the bc plane and 3.91 at 4° from c, with a root mean square of 4.15.", "The resistivity times λ is 10.2 × 10⁻¹⁶ Ω m² along b, 12.4 at 16° from [101] and 13.2 at 4° from [10−1], with a harmonic mean of 11.8.", "The mean plasma frequency is 3.46 eV for the majority spin and 2.29 eV for the minority spin, which add in squares. In these sums the two spins have 0.26 and 0.86 states per eV and atom, with root-mean-square velocities of 5.24 and 1.90 × 10⁵ m/s. With one relaxation time, the current's spin polarisation is 39%, in favour of the majority spin.", "A check of the slopes at some points suggests that the interpolation makes the plasma frequency about 4% too low.", "The remaining notes are on the crystal's structure and ground state.", "DFT often gives a metal weak moments that the real one lacks, so this one's may not be real.", "The moments vanish in a run with spin–orbit coupling, so the magnetic order that is given may exist only without it."]}, "run_times": {"this_property": ["r²SCAN single point with band energies, 85 runs (20 atoms, 288 k-points, spin-polarised): from 72 s (bands at 74 k-points) to 4.0 min (bands at 223 k-points) on 16 vCPUs, summing to 3.6 h.", "BoltzTraP2, band interpolation and Boltzmann transport, 4 runs (20 atoms, 40 bands): from 18 s (74 irreducible k-points) to 34 s (492 irreducible k-points) on 4 vCPUs (AMD EPYC), summing to 1.7 min.", "BoltzTraP2, band interpolation and Boltzmann transport, 2 runs (20 atoms, 40 bands): 65 s (3,720 irreducible k-points) and 5.7 min (10,506 irreducible k-points) on 32 vCPUs (AMD EPYC).", "Together these used 61 vCPU-hours."]}}